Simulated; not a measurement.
{"formula": "KLiY2Cl8", "space_group": "P2/m", "property": "electric field gradients and quadrupole couplings", "method": {"name": "r²SCAN+rVV10", "program": "dft", "known_error": "In our tests on 74 crystals, 83 quadrupole couplings of various elements lay typically 10% from the measured ones, and within 25% four times in five, though small ones can be far off."}, "notes": ["The gradients are for atoms at rest. Vzz is the tensor's principal value of largest size. A coupling is the size of eQVzz/h, for the isotope's tabulated quadrupole moment Q (Stone, IAEA, INDC(NDS)-0833, 2021). A site's number counts its element's sites in the structure's order.", "The remaining notes are on the crystal's structure and ground state.", "The gap of a halide in r²SCAN+rVV10 is typically 25 to 35% too narrow, by our tests."], "caution": "Some of these results are doubtful; see the notes after them.", "values": {"sites": {"K": {"Vzz_1e21_V_per_m2": -1.58, "asymmetry": 0.78, "isotope": "39K", "quadrupole_coupling_size_MHz": 2.31, "highest_NQR_line_MHz": 1.27}, "Li": {"Vzz_1e21_V_per_m2": 0.112, "asymmetry": 0.51, "isotope": "7Li", "quadrupole_coupling_size_MHz": 0.108, "highest_NQR_line_MHz": 0.056}, "Y": {"Vzz_1e21_V_per_m2": -7.0, "asymmetry": 0.83}, "Cl1": {"Vzz_1e21_V_per_m2": -4.68, "asymmetry": 0.96, "Vzz_axis": "at 87° to its shortest bond (to Y)", "isotope": "35Cl", "quadrupole_coupling_size_MHz": 9.24, "highest_NQR_line_MHz": 5.28}, "Cl2": {"Vzz_1e21_V_per_m2": -7.87, "asymmetry": 0.08, "Vzz_axis": "at 88° to its shortest bond (to Y)", "isotope": "35Cl", "quadrupole_coupling_size_MHz": 15.6, "highest_NQR_line_MHz": 7.79}, "Cl3": {"Vzz_1e21_V_per_m2": 4.89, "asymmetry": 0.24, "Vzz_axis": "at 29° to its shortest bond (to Li)", "isotope": "35Cl", "quadrupole_coupling_size_MHz": 9.66, "highest_NQR_line_MHz": 4.88}}}, "structure": {"cell": {"a": 6.211, "b": 8.179, "c": 6.498, "beta": 94.18}, "sites": [["K", "1a", 0, 0, 0], ["Li", "1b", 0, 0.5, 0], ["Y", "2l", 0.5, 0.2588, 0.5], ["Cl", "2m", 0.2776, 0, 0.6325], ["Cl", "2n", 0.267, 0.5, 0.6533], ["Cl", "4o", 0.2478, 0.2835, 0.1672]], "relaxed_in": "r²SCAN+rVV10", "starting_structure": "a calculated one from the Alexandria database"}, "ground_state": {"method": "r²SCAN+rVV10", "program": "dft", "energy_above_hull_meV_per_atom": 66, "magnetic_order": "none"}, "notes_on_the_results": {"notes": ["By Löwdin's projections, Cl1's p orbital along the axis of Vzz holds 1.89 electrons, and the two across it 1.81 each on average; Cl2's p orbital along the axis of Vzz holds 1.90 electrons, and the two across it 1.79 each on average; Cl3's p orbital along the axis of Vzz holds 1.82 electrons, and the two across it 1.90 each on average. These counts move charge from anions to cations, so they compare only between sites with like neighbours, and to about 0.03 electron. In our tests an imbalance of under 0.2 electron followed the gradient poorly.", "Where the asymmetry is near 1, Vzz's sign and axis say little."]}, "run_times": {"this_property": ["r²SCAN+rVV10 single point with electric field gradients (12 atoms, 120 k-points): 8 s on 16 vCPUs (Intel Xeon).", "r²SCAN+rVV10 single point (12 atoms, 120 k-points): 14 s on 16 vCPUs (Intel Xeon).", "Together these used 5.9 vCPU-minutes."]}}